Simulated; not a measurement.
{"formula": "Nb2PdIn", "space_group": "Pmma", "property": "relaxed structure and formation energy", "method": {"name": "r²SCAN", "program": "dft", "known_error": "On alloys and other crystals with few anions or none in our tests, it missed measured formation enthalpies by 0.05 eV per atom and volumes by 1.5% on average. Its competing phases and elements may have used one too. Put on one zero, their energies agreed within 0.13 meV per atom in nine of ten, but about one magnetic run in fifty ended in another state."}, "notes": ["A learned potential took the relaxation's first steps, and DFT finished it. No distortion of lower symmetry was looked for, except any that an order of spins or orbitals brings, so the crystal may be unstable against one.", "The hull is built from a list of measured and predicted phases of these elements, in the same method. Most of those were relaxed by a learned potential and then loosely by DFT, which in a few left the potential's cell as it was.", "In our tests the cohesive energies of 22 transition metals missed by 0.4 eV per atom on average, and a compound carries its elements' errors in proportion.", "The states at the Fermi level are averaged over about 0.1 eV.", "A label such as Nb1 counts that element's sites, in the structure's order.", "Our list of phases has no other structure of this formula, so none was compared."], "values": {"formation_energy_eV_per_atom": -0.318, "energy_above_hull_meV_per_atom": 0, "cohesive_energy_eV_per_atom": 5.16, "band_gap_eV": 0.0, "states_at_fermi_level_per_eV_per_atom": 0.53, "unenhanced_sommerfeld_coefficient_mJ_per_K2_per_mol_of_atoms": 1.25, "density_g_per_cm3": 9.51, "volume_Å3_per_atom": 17.77, "magnetic_order": "none", "dimensions_of_bonding": 3, "is_polar": false, "nearest_neighbours_Å": {"Nb–Nb": 2.8, "Pd–In": 2.81}, "neighbours": {"Nb1": "10 Nb at 2.80 to 3.45 Å, 2 In at 2.98 Å and 2 Pd at 3.21 Å", "Nb2": "10 Nb (6 at 2.80 to 2.86 and 4 at 3.21 to 3.45 Å), 2 Pd at 2.85 Å and 2 In at 3.24 Å", "Pd": "6 In (4 at 2.81 and 2 at 2.91 Å), 4 Nb (2 at 2.85 and 2 at 3.21 Å) and 2 Pd at 3.29 Å", "In": "6 Pd (4 at 2.81 and 2 at 2.91 Å), 4 Nb (2 at 2.98 and 2 at 3.24 Å) and 2 In at 3.14 Å"}, "lowest_mixture_of_other_formulas": [{"formula": "Nb4PdIn", "space_group": "Cmmm", "share_of_atoms": 0.75, "formation_energy_eV_per_atom": -0.223, "structure_is_by_analogy": true}, {"formula": "Pd13In9", "space_group": "P-3m1", "share_of_atoms": 0.131, "formation_energy_eV_per_atom": -0.588, "structure_is_by_analogy": true}, {"formula": "Pd2In3", "space_group": "P-3m1", "share_of_atoms": 0.119, "formation_energy_eV_per_atom": -0.556, "structure_is_from": "the Materials Project"}], "energy_above_that_mixture_meV_per_atom": -8}, "structure": {"cell": {"a": 4.419, "b": 3.454, "c": 9.311}, "sites": [["Nb", "2e", 0.25, 0, 0.1195], ["Nb", "2f", 0.25, 0.5, 0.8748], ["Pd", "2e", 0.25, 0, 0.6308], ["In", "2f", 0.25, 0.5, 0.3798]], "relaxed_in": "r²SCAN", "before_relaxation": {"source": "a calculated one from the Alexandria database", "space_group": "Pmma", "cell": {"a": 4.47, "b": 3.464, "c": 9.368}, "sites": [["Nb", "2e", 0.25, 0, 0.1188], ["Nb", "2f", 0.25, 0.5, 0.8756], ["Pd", "2e", 0.25, 0, 0.6316], ["In", "2f", 0.25, 0.5, 0.379]]}}, "notes_on_the_results": {"notes": ["The formation energy is relative to bcc Nb, fcc Pd (ferromagnetic in r²SCAN, unlike the real metal; the moments lower it by about 10 meV per atom) and tetragonal In.", "The relaxed crystal is itself among the listed phases, one from Alexandria.", "No lower state came from starting with parallel spins."]}, "run_times": {"relaxation_and_ground_state": ["The learned potential PET-MAD, first guess at the structure, which DFT may not use (8 atoms): 8 s on 4 vCPUs (AMD EPYC).", "r²SCAN single point, 5 runs (8 atoms): from 6 s (240 k-points, light settings) to 24 s (616 k-points) on 4 vCPUs (Intel Xeon), summing to 81 s.", "r²SCAN relaxation (8 atoms, 270 k-points, 7 steps): 33 s on 4 vCPUs (Intel Xeon Platinum 8375C).", "r²SCAN relaxation (8 atoms, 616 k-points, 6 steps): 23 s on 16 vCPUs (AMD EPYC).", "r²SCAN single point with band energies (8 atoms, 288 k-points, bands at 269 k-points): 20 s on 4 vCPUs (Intel Xeon 6975P-C).", "Together these used 16 vCPU-minutes."]}}